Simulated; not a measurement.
{"series": "A free film of a compound in the phase rutile (P4₂/mnm) with (100) faces, 10 layers of cations thick, at its crystal's own lattice, bare", "what_changes": "the compound", "about": "These values are gathered from the members' own records, and the series may have further members that aren't given here. A pair of members is compared in the methods that have both. The methods disagree on it if two put it in opposite orders, each by more than any stated margin, and it's otherwise too close to tell if one is within that margin. Signs are counted likewise. A percentage is null where the mean size is within the margin. Agreement between methods doesn't show that they're right.", "quantities": [{"quantity": "the mean surface energy of its two faces, in J/m²", "methods_and_checks": ["Single points, in VASP unless another code is named, on r²SCAN+rVV10 structures that the learned potential PET-MAD searched, at 0 K with static nuclei. One-shot HSE06 is HSE06's energy and levels on r²SCAN+rVV10's orbitals, without self-consistency. r²SCAN+rVV10's bare surface energies, as means over Wulff shapes, against 17 measured on oxides, nearly all by calorimetry on powders: 28% off on average (our mark is 25%), and 7 are too large in size; the changes between them are 79% off (mark 50%), and 37 of 49 go the right way. This missed our marks. The measurements disagree too: monoclinic ZrO2 has 3.45 J/m² by its heat of solution (Radha et al., 2009), and 1.93 by that of adsorbing water (Drazin and Castro, 2015). r²SCAN+rVV10's shifts of the outer atoms, against 18 from diffraction on TiO2, Al2O3, MgO and ZnO: 64% off on average (our mark is 40%), and 12 are too large in size; 16 of 18 have the right sign. This missed our marks. A search with twice the effort, from another seed, found a lower form, by over 0.02 J/m², in 0 of 40 bare films that keep their phase. The largest gain was 0.00 J/m², or 0% of their mean surface energy. The records give the forms so found, but a film with no such start may have missed as much."], "members": [{"member": "TiO2", "r²SCAN+rVV10": 1.17, "r²SCAN": 0.924, "PBEsol": 0.817, "LDA": 1.077, "one-shot HSE06": 0.756}, {"member": "SnO2", "r²SCAN+rVV10": 1.683, "r²SCAN": 1.452, "PBEsol": 1.265, "LDA": 1.536, "one-shot HSE06": 1.343}, {"member": "GeO2", "r²SCAN+rVV10": 1.476, "r²SCAN": 1.192, "PBEsol": 1.031, "LDA": 1.372, "one-shot HSE06": 1.042}], "agreement": {"margin": 0.02, "all methods": {"on_each_member's_sign": {"agree": 3, "disagree": 0}, "on_each_pair's_order": {"agree": 3, "disagree": 0}}, "r²SCAN against r²SCAN+rVV10": {"on_each_member's_sign": {"agree": 3, "disagree": 0}, "on_each_pair's_order": {"agree": 3, "disagree": 0}, "mean_difference": -0.254, "mean_absolute_difference_as_percent_of_the_mean_size": 17.6, "mean_absolute_difference_in_changes_between_members_as_percent_of_their_mean_size": 10.3}, "PBEsol against r²SCAN+rVV10": {"on_each_member's_sign": {"agree": 3, "disagree": 0}, "on_each_pair's_order": {"agree": 3, "disagree": 0}, "mean_difference": -0.405, "mean_absolute_difference_as_percent_of_the_mean_size": 28.1, "mean_absolute_difference_in_changes_between_members_as_percent_of_their_mean_size": 17.9}, "LDA against r²SCAN+rVV10": {"on_each_member's_sign": {"agree": 3, "disagree": 0}, "on_each_pair's_order": {"agree": 3, "disagree": 0}, "mean_difference": -0.115, "mean_absolute_difference_as_percent_of_the_mean_size": 7.9, "mean_absolute_difference_in_changes_between_members_as_percent_of_their_mean_size": 10.5}, "one-shot HSE06 against r²SCAN+rVV10": {"on_each_member's_sign": {"agree": 3, "disagree": 0}, "on_each_pair's_order": {"agree": 3, "disagree": 0}, "mean_difference": -0.396, "mean_absolute_difference_as_percent_of_the_mean_size": 27.4, "mean_absolute_difference_in_changes_between_members_as_percent_of_their_mean_size": 18.3}}}, {"quantity": "the film's energy over the compound's usual crystal, in meV per cation", "methods_and_checks": ["Single points, in VASP unless another code is named, on r²SCAN+rVV10 structures that the learned potential PET-MAD searched, at 0 K with static nuclei. One-shot HSE06 is HSE06's energy and levels on r²SCAN+rVV10's orbitals, without self-consistency. r²SCAN+rVV10's bare surface energies, as means over Wulff shapes, against 17 measured on oxides, nearly all by calorimetry on powders: 28% off on average (our mark is 25%), and 7 are too large in size; the changes between them are 79% off (mark 50%), and 37 of 49 go the right way. This missed our marks. The measurements disagree too: monoclinic ZrO2 has 3.45 J/m² by its heat of solution (Radha et al., 2009), and 1.93 by that of adsorbing water (Drazin and Castro, 2015). r²SCAN+rVV10's shifts of the outer atoms, against 18 from diffraction on TiO2, Al2O3, MgO and ZnO: 64% off on average (our mark is 40%), and 12 are too large in size; 16 of 18 have the right sign. This missed our marks. A search with twice the effort, from another seed, found a lower form, by over 0.02 J/m², in 0 of 40 bare films that keep their phase. The largest gain was 0.00 J/m², or 0% of their mean surface energy. The records give the forms so found, but a film with no such start may have missed as much."], "members": [{"member": "TiO2", "r²SCAN+rVV10": 197.5, "r²SCAN": 156.1, "PBEsol": 138.0, "LDA": 181.9, "one-shot HSE06": 127.7}, {"member": "SnO2", "r²SCAN+rVV10": 319.3, "r²SCAN": 275.4, "PBEsol": 240.0, "LDA": 291.4, "one-shot HSE06": 254.7}, {"member": "GeO2", "r²SCAN+rVV10": 233.3, "r²SCAN": 188.4, "PBEsol": 162.9, "LDA": 216.8, "one-shot HSE06": 164.6}], "agreement": {"margin": 3.0, "all methods": {"on_each_member's_sign": {"agree": 3, "disagree": 0}, "on_each_pair's_order": {"agree": 3, "disagree": 0}}, "r²SCAN against r²SCAN+rVV10": {"on_each_member's_sign": {"agree": 3, "disagree": 0}, "on_each_pair's_order": {"agree": 3, "disagree": 0}, "mean_difference": -43.4, "mean_absolute_difference_as_percent_of_the_mean_size": 17.4, "mean_absolute_difference_in_changes_between_members_as_percent_of_their_mean_size": 2.9}, "PBEsol against r²SCAN+rVV10": {"on_each_member's_sign": {"agree": 3, "disagree": 0}, "on_each_pair's_order": {"agree": 3, "disagree": 0}, "mean_difference": -69.7, "mean_absolute_difference_as_percent_of_the_mean_size": 27.9, "mean_absolute_difference_in_changes_between_members_as_percent_of_their_mean_size": 16.3}, "LDA against r²SCAN+rVV10": {"on_each_member's_sign": {"agree": 3, "disagree": 0}, "on_each_pair's_order": {"agree": 3, "disagree": 0}, "mean_difference": -20.0, "mean_absolute_difference_as_percent_of_the_mean_size": 8.0, "mean_absolute_difference_in_changes_between_members_as_percent_of_their_mean_size": 10.1}, "one-shot HSE06 against r²SCAN+rVV10": {"on_each_member's_sign": {"agree": 3, "disagree": 0}, "on_each_pair's_order": {"agree": 3, "disagree": 0}, "mean_difference": -67.7, "mean_absolute_difference_as_percent_of_the_mean_size": 27.1, "mean_absolute_difference_in_changes_between_members_as_percent_of_their_mean_size": 4.3}}}, {"quantity": "the film's gap, in eV", "methods_and_checks": ["Single points, in VASP unless another code is named, on r²SCAN+rVV10 structures that the learned potential PET-MAD searched, at 0 K with static nuclei. One-shot HSE06 is HSE06's energy and levels on r²SCAN+rVV10's orbitals, without self-consistency. The crystals' ionisation energies in HSE06, one-shot or self-consistent, against 9 from photoemission on oxides and GaN: 7% off on average (our mark is 10%), and 3 are too large in size; the changes between them are 71% off (mark 50%), and 24 of 27 go the right way. This missed our marks. A search with twice the effort, from another seed, found a lower form, by over 0.02 J/m², in 0 of 40 bare films that keep their phase. The largest gain was 0.00 J/m², or 0% of their mean surface energy. The records give the forms so found, but a film with no such start may have missed as much. One-shot gaps are wider than self-consistent ones by 10% in TiO2, 32% in CeO2, and within 5% of them in our other compounds that had both."], "members": [{"member": "TiO2", "r²SCAN+rVV10": 2.35, "one-shot HSE06": 3.96}, {"member": "SnO2", "r²SCAN+rVV10": 1.93, "one-shot HSE06": 2.97}, {"member": "GeO2", "r²SCAN+rVV10": 2.61, "one-shot HSE06": 3.82}], "agreement": {"margin": 0.05, "one-shot HSE06 against r²SCAN+rVV10": {"on_each_member's_sign": {"agree": 3, "disagree": 0}, "on_each_pair's_order": {"agree": 2, "disagree": 1}, "mean_difference": 1.29, "mean_absolute_difference_as_percent_of_the_mean_size": 56.0, "mean_absolute_difference_in_changes_between_members_as_percent_of_their_mean_size": 83.8}}}, {"quantity": "the crystal's ionisation energy through the film's faces, as their mean, in eV", "methods_and_checks": ["Single points, in VASP unless another code is named, on r²SCAN+rVV10 structures that the learned potential PET-MAD searched, at 0 K with static nuclei. One-shot HSE06 is HSE06's energy and levels on r²SCAN+rVV10's orbitals, without self-consistency. The crystals' ionisation energies in HSE06, one-shot or self-consistent, against 9 from photoemission on oxides and GaN: 7% off on average (our mark is 10%), and 3 are too large in size; the changes between them are 71% off (mark 50%), and 24 of 27 go the right way. This missed our marks. A search with twice the effort, from another seed, found a lower form, by over 0.02 J/m², in 0 of 40 bare films that keep their phase. The largest gain was 0.00 J/m², or 0% of their mean surface energy. The records give the forms so found, but a film with no such start may have missed as much. One-shot gaps are wider than self-consistent ones by 10% in TiO2, 32% in CeO2, and within 5% of them in our other compounds that had both."], "members": [{"member": "TiO2", "r²SCAN+rVV10": 7.73, "one-shot HSE06": 8.42}, {"member": "SnO2", "r²SCAN+rVV10": 8.37, "one-shot HSE06": 9.24}, {"member": "GeO2", "r²SCAN+rVV10": 8.64, "one-shot HSE06": 9.54}], "agreement": {"margin": 0.05, "one-shot HSE06 against r²SCAN+rVV10": {"on_each_member's_sign": {"agree": 3, "disagree": 0}, "on_each_pair's_order": {"agree": 3, "disagree": 0}, "mean_difference": 0.82, "mean_absolute_difference_as_percent_of_the_mean_size": 9.9, "mean_absolute_difference_in_changes_between_members_as_percent_of_their_mean_size": 23.1}}}, {"quantity": "the mean surface stress, in N/m", "methods_and_checks": ["Single points, in VASP unless another code is named, on r²SCAN+rVV10 structures that the learned potential PET-MAD searched, at 0 K with static nuclei. One-shot HSE06 is HSE06's energy and levels on r²SCAN+rVV10's orbitals, without self-consistency. It hasn't been checked against measurements. A search with twice the effort, from another seed, found a lower form, by over 0.02 J/m², in 0 of 40 bare films that keep their phase. The largest gain was 0.00 J/m², or 0% of their mean surface energy. The records give the forms so found, but a film with no such start may have missed as much."], "members": [{"member": "TiO2", "r²SCAN+rVV10": 0.06}, {"member": "SnO2", "r²SCAN+rVV10": 2.36}, {"member": "GeO2", "r²SCAN+rVV10": 2.52}]}]}